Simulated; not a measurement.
{"formula": "CsSrBr2Cl", "space_group": "P4/mbm", "property": "spin–orbit splittings at the band edges", "method": {"name": "r²SCAN with spin–orbit coupling", "program": "dft", "known_error": "In our tests on 11 semiconductors with no atom heavier than tellurium, r²SCAN's split-off energies were typically 5% under the measured ones (in Carrier and Wei, arXiv:cond-mat/0403409), while its gaps are usually too narrow, and its spin splittings have had only one test against measurement (Sakano et al., arXiv:1205.3005)."}, "notes": ["The bands, and so the gap, were made self-consistent with spin–orbit coupling, with no atom moved.", "The crystal has an inversion, which with time reversal keeps every level twofold, so no band's spins are split.", "The remaining notes are on the crystal's structure and ground state.", "The gap of a halide in r²SCAN+rVV10 is typically 25 to 35% too narrow, by our tests."], "structure": {"cell": {"a": 8.263, "c": 5.687}, "sites": [["Cs", "2c", 0, 0.5, 0.5], ["Sr", "2a", 0, 0, 0], ["Br", "4g", 0.1968, 0.6968, 0], ["Cl", "2b", 0, 0, 0.5]], "relaxed_in": "r²SCAN+rVV10", "starting_structure": "a calculated one, made by putting other elements into a structure from the Materials Project or the Crystallography Open Database and relaxing it with the learned potential PET-OMat"}, "values": {"r²SCAN_gap_without_the_coupling_eV": 5.38, "r²SCAN_gap_with_the_coupling_eV": 5.28, "valence_top_at": "Γ", "conduction_bottom_at": "Γ", "valence_spin_splitting_meV": 0, "valence_spin_splitting_coefficient_α_eV_Å": 0, "conduction_spin_splitting_meV": 0, "conduction_spin_splitting_coefficient_α_eV_Å": 0}, "ground_state": {"method": "r²SCAN+rVV10", "program": "dft", "energy_above_hull_meV_per_atom": 46, "magnetic_order": "none"}, "notes_on_the_results": {"notes": ["Without the coupling, neither edge is a threefold level that lies clear of the other bands, so no split-off energy is given."]}, "run_times": {"this_property": ["r²SCAN single point, 2 runs (10 atoms): 8 s (24 k-points) and 16 s (175 k-points) on 4 vCPUs.", "r²SCAN single point with band energies, 2 runs (10 atoms, 24 k-points): 10 s (bands at 6 k-points) and 14 s (bands at 25 k-points) on 4 vCPUs.", "r²SCAN+SOC single point with band energies (10 atoms, 24 k-points, with a search for the band edges over many further k-points): 9 s on 16 vCPUs (Intel Xeon).", "Together these used 5.6 vCPU-minutes."]}}